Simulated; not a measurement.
{"formula": "Rb2GeCl2F4", "space_group": "C2/m", "property": "spin–orbit splittings at the band edges", "method": {"name": "r²SCAN with spin–orbit coupling", "program": "dft", "known_error": "In our tests on 11 semiconductors with no atom heavier than tellurium, r²SCAN's split-off energies were typically 5% under the measured ones (in Carrier and Wei, arXiv:cond-mat/0403409), while its gaps are usually too narrow, and its spin splittings have had only one test against measurement (Sakano et al., arXiv:1205.3005)."}, "notes": ["The bands, and so the gap, were made self-consistent with spin–orbit coupling, with no atom moved.", "The crystal has an inversion, which with time reversal keeps every level twofold, so no band's spins are split.", "Coordinates of k are in the reciprocal axes of the conventional cell.", "The remaining notes are on the crystal's structure and ground state.", "The gap of a halide in r²SCAN is typically 25 to 35% too narrow, by our tests."], "values": {"r²SCAN_gap_without_the_coupling_eV": 5.22, "r²SCAN_gap_with_the_coupling_eV": 5.21, "valence_top_at": "zone-boundary point k = (1, 0, 0)", "conduction_bottom_at": "Γ", "valence_spin_splitting_meV": 0, "valence_spin_splitting_coefficient_α_eV_Å": 0, "conduction_spin_splitting_meV": 0, "conduction_spin_splitting_coefficient_α_eV_Å": 0}, "structure": {"cell": {"a": 11.847, "b": 6.133, "c": 5.125, "beta": 93}, "sites": [["Rb", "4i", 0.3603, 0, 0.3488], ["Ge", "2a", 0, 0, 0], ["Cl", "4i", 0.1783, 0, 0.8326], ["F", "8j", 0.0461, 0.2106, 0.2262]], "relaxed_in": "r²SCAN", "starting_structure": "a calculated one from the Alexandria database"}, "ground_state": {"method": "r²SCAN", "program": "dft", "energy_above_hull_meV_per_atom": 54, "magnetic_order": "none"}, "notes_on_the_results": {"notes": ["Without the coupling, neither edge is a threefold level that lies clear of the other bands, so no split-off energy is given."]}, "run_times": {"this_property": ["r²SCAN+SOC single point with band energies (9 atoms, 48 k-points, with a search for the band edges over many further k-points): 10 s on 16 vCPUs (Intel Xeon)."]}}